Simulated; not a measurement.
{"formula": "La2MgNi3Sb4", "space_group": "P-4m2", "property": "orbital make-up of the electronic states", "method": {"name": "r²SCAN, with Löwdin's projections of the states", "program": "our DFT code", "known_error": "In our tests on 61 crystals, our DFT code and VASP agreed within 0.05 eV on a centre and 1 point on a share nine times in ten, but another choice of orbitals often changes a share by 10 to 60% of itself, and typically moves a centre by 0.1 eV, or by 0.3 for an early metal's d and 0.7 for a metal's p."}, "notes": ["Our DFT code projects the states on free atoms' orbitals, made orthogonal by Löwdin's method, and our own script averages over energy, so counts and shares are approximate.", "A shell's centre is the mean energy of the middle 80% of its filled states, over all its element's atoms, and its marks are the means around their 10% and 90% points. Its count includes its share of the bonds, so a formally empty shell has one too.", "Energies are from the Fermi level, and states are counted down to −12 eV, or −17 for La 5d, Sb 5s and Sb 5p. A shell may have gaps between its marks, so its centre is a mean and needn't be a level. Weight in a distant band can pull a mark far out, and the centre too.", "Densities of states are of both spins, and are converged to about 5%, except beside narrow peaks and in dips. Those at the Fermi level are averaged over about 0.1 eV, so beside a steep edge they take in its tail.", "The rest of the states lies in shells that aren't named, such as most elements' outer s, or in no orbital, as between the atoms. Most metals' empty p shells aren't projected on, so their neighbours' counts and shares take in part of that weight.", "The d shell of La is wide enough to take in part of the neighbours' states, so its weight in the filled states and at the Fermi level can be too high.", "The f shell of La is empty in the free atom, so its count is mixed in from other states, and its weight in the filled states and at the Fermi level depends much on the projection.", "These states are calculated without spin–orbit coupling, which would split Sb 5p."], "values": {"filled_shells": {"La 5d": {"electrons_per_atom": 2.3, "centre_eV": -2.98, "lower_mark_eV": null, "upper_mark_eV": -0.7}, "La 4f": {"electrons_per_atom": 0.2, "centre_eV": -1.72, "lower_mark_eV": -4.8, "upper_mark_eV": -0.3}, "Ni 3d": {"electrons_per_atom": 9.0, "centre_eV": -1.93, "lower_mark_eV": -3.5, "upper_mark_eV": -0.9}, "Sb 5s": {"electrons_per_atom": 1.6, "centre_eV": -10.19, "lower_mark_eV": -11.7, "upper_mark_eV": -6.0}, "Sb 5p": {"electrons_per_atom": 3.7, "centre_eV": -3.77, "lower_mark_eV": -6.0, "upper_mark_eV": -1.4}}, "states_at_the_fermi_level_per_eV_per_atom": 0.35, "mean_states_per_eV_per_atom_in_ranges_from_the_fermi_level": {"−1.5 to 0 eV": 0.83, "−0.3 to 0 eV": 0.34, "0 to 0.3 eV": 0.31, "0 to 1.5 eV": 0.62}, "shares_at_the_fermi_level_percent": {"Ni 3d": 42, "Sb 5p": 28, "La 5d": 15, "La 4f": 6, "Sb 5s": 4, "the rest": 6}, "states_at_the_fermi_level_per_eV_per_atom_of_its_element": {"La 5d": 0.26, "La 4f": 0.1, "Ni 3d": 0.49, "Sb 5s": 0.036, "Sb 5p": 0.24}}, "structure": {"cell": {"a": 4.528, "c": 10.542}, "sites": [["La", "2g", 0, 0.5, 0.2597], ["Mg", "1a", 0, 0, 0], ["Ni", "1b", 0.5, 0.5, 0], ["Ni", "2g", 0, 0.5, 0.6125], ["Sb", "1c", 0.5, 0.5, 0.5], ["Sb", "1d", 0, 0, 0.5], ["Sb", "2g", 0, 0.5, 0.8536]], "relaxed_in": "r²SCAN", "starting_structure": "a calculated one from the Alexandria database"}, "ground_state": {"method": "r²SCAN", "program": "our DFT code", "energy_above_hull_meV_per_atom": 90, "magnetic_order": "none"}, "notes_on_the_results": {"notes": ["Part of La 5d lies far down, among the s bands, which pull its lower mark down to −8.4 eV, so that isn't given as a value.", "Within 1.5 eV of the Fermi level the density of states, per eV and atom and averaged over about 0.1 eV, is highest (1.81) at the upper end of that range. Within 1.5 eV of the Fermi level it is lowest (0.24) at +0.45 eV."]}, "run_times": {"this_property": ["Our DFT code, r²SCAN single point with density of states (10 atoms, 256 k-points, 1,575-point k-mesh for the density of states): 36 s on 16 vCPUs (AMD EPYC)."]}}